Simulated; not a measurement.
{"formula": "C26H20N2O2S4", "space_group": "P-1", "property": "band gap under pressure", "method": {"name": "r²SCAN+rVV10, from cells of slightly less and more volume with the shape and atoms relaxed, at 0 K", "program": "dft", "known_error": "In our tests of r²SCAN on nine mostly stiff crystals without moments, the gap's dE/d ln V was on average 1.0 eV from the measured one and its dE/dP 7 meV per GPa, though a soft crystal's error per GPa can be many times that."}, "caution": "Some of these results are doubtful; see the notes after them.", "values": {"gap_slope_with_pressure_meV_per_GPa": null, "gap_slope_with_log_volume_eV": null, "least_direct_gap_slope_with_log_volume_eV": null, "hydrostatic_bulk_modulus_GPa": null}, "structure": {"cell": {"a": 7.295, "b": 7.726, "c": 10.556, "alpha": 70.79, "beta": 77.54, "gamma": 91.35}, "sites": [["C", "2i", 0.0047, 0.4726, 0.0679], ["C", "2i", 0.0622, 0.8827, 0.2409], ["C", "2i", 0.0764, 0.3507, 0.3015], ["C", "2i", 0.0791, 0.9814, 0.9561], ["C", "2i", 0.0893, 0.0305, 0.8123], ["C", "2i", 0.1417, 0.5072, 0.8209], ["C", "2i", 0.2143, 0.847, 0.1565], ["C", "2i", 0.2104, 0.563, 0.5682], ["C", "2i", 0.2283, 0.8955, 0.0116], ["C", "2i", 0.2469, -0.0076, 0.7273], ["C", "2i", 0.3732, 0.7138, 0.5003], ["C", "2i", 0.3839, 0.8615, 0.9225], ["C", "2i", 0.3924, 0.9089, 0.7825], ["H", "2i", 0.0521, 0.847, 0.3508], ["H", "2i", 0.1157, 0.5723, 0.5001], ["H", "2i", 0.2543, 0.0318, 0.6176], ["H", "2i", 0.2597, 0.4263, 0.5937], ["H", "2i", 0.3215, 0.8496, 0.4742], ["H", "2i", 0.3297, 0.7827, 0.1975], ["H", "2i", 0.4506, 0.698, 0.4046], ["H", "2i", 0.4709, 0.7063, 0.5664], ["H", "2i", 0.4985, 0.7974, 0.9643], ["H", "2i", 0.5143, 0.88, 0.7159], ["O", "2i", 0.1399, 0.2812, 0.4016], ["N", "2i", 0.0944, 0.5744, 0.6964], ["S", "2i", 0.1932, 0.3712, 0.1296], ["S", "2i", 0.3399, 0.4154, 0.8401]], "relaxed_in": "r²SCAN+rVV10", "starting_structure": "a measured one from the Crystallography Open Database"}, "ground_state": {"method": "r²SCAN+rVV10", "program": "dft", "energy_above_hull_meV_per_atom": 166, "band_gap_eV": 0.85, "magnetic_order": "none"}, "notes_on_the_results": {"notes": ["Under pressure the cell's shape doesn't follow smoothly, so the numbers that follow may be far off, and don't count as results. With 2% less and more volume (steps of 0.02 in ln V), and the shape and atoms relaxed, the pressure changes by +0.25 and −0.20 GPa, which is a bulk modulus of 11.2 GPa. Each 1% of volume changes a by 0.56%, b by 0.19% and c by 0.45%, and the angles too. The r²SCAN+rVV10 gap changes by −17 meV when squeezed and by +17 meV when stretched, so dE/d ln V is 0.86 eV and dE/dP is −77.5 meV per GPa. The least direct gap changes by −24 meV when squeezed and by +24 meV when stretched, so its dE/d ln V is 1.19 eV and its dE/dP is −106.8 meV per GPa.", "Its elastic constants didn't settle whether the structure is mechanically stable, and these results are for it with its symmetry kept.", "The remaining notes are on the crystal's structure and ground state.", "Its volume ends 7% smaller than in the measured structure from which it began. The calculation leaves out thermal and zero-point expansion.", "In our tests on crystals of molecules, so narrow a gap in r²SCAN+rVV10 was typically 25 to 40% narrower than HSE06's, which may itself be too narrow."]}, "run_times": {"this_property": ["r²SCAN+rVV10 relaxation in a fixed cell, 11 runs (54 atoms, 84 k-points): from 24 s (1 step) to 2.9 min (9 steps) on 16 vCPUs, summing to 14 min.", "r²SCAN+rVV10 single point with band energies, 3 runs (54 atoms, 48 k-points, bands at 54 k-points): 20 to 23 s each on 16 vCPUs, summing to 65 s.", "Together these used 3.9 vCPU-hours."]}}